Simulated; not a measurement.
{"formula": "GaSb", "space_group": "F-43m", "property": "sound speeds, the Debye temperature, and rough estimates of the thermal conductivity", "method": {"name": "Christoffel's equation for sound, starting from the crystal as relaxed in r²SCAN+D4", "program": "dft", "run_in": "r²SCAN+D4", "by_quantity": ["Debye temperature, longitudinal speed of sound, transverse speed of sound: r²SCAN+D4, from the elastic constants"], "in_general": "The elastic constants, from strained cells in the ground state's own method, give the speeds and the Debye temperature. Cahill's model gives the conductivity of a glass, and Slack's formula a rough one for the crystal, with no scattering calculated and the anharmonicity guessed from Poisson's ratio. In our test on 51 measured crystals, with r²SCAN's elastic constants, Slack's was typically off by a factor of 2.6, either way. The ground state's own program gives the stresses. Our own scripts fit the elastic constants to them, and apply the published formulas."}, "values": {"longitudinal_sound_speed_of_a_polycrystal_in_km/s": 4.28, "shear_sound_speed_of_a_polycrystal_in_km/s": 2.51, "Debye_mean_of_the_sound_speeds_in_km/s": 2.77, "highest_sound_speed_in_any_direction_in_km/s": 4.53, "lowest_sound_speed_in_any_direction_in_km/s": 2.11, "acoustic_impedance_of_a_polycrystal_in_MRayl": 23.9, "Debye_temperature_from_the_elastic_constants_in_K": 270, "least_lattice_thermal_conductivity_at_300_K_by_Cahill's_model_in_W/(m_K)": 0.53, "lattice_thermal_conductivity_at_300_K_by_Slack's_formula_in_W/(m_K)": 18.7}, "structure": {"cell": {"a": 6.105}, "sites": [["Ga", "4a", 0, 0, 0], ["Sb", "4c", 0.25, 0.25, 0.25]], "relaxed_in": "r²SCAN+D4", "starting_structure": "a calculated one from the Materials Project"}, "notes_on_the_results": {"notes": ["Sound, from the elastic constants by the DFT code's r²SCAN+D4: in a polycrystal 4.28 km/s lengthwise and 2.51 in shear, from a bulk modulus of 55.5 GPa, a shear modulus of 35.3 GPa and a density of 5.59 g/cm³. Its acoustic impedance is 23.9 MRayl.", "The three waves' speeds in km/s are 3.98, 2.82 and 2.82 along a. Over all directions they range from 2.11 to 4.53.", "Debye temperature: 270 K, from a mean speed of 2.77 km/s, which is over the single crystal's directions and weights the slowest waves most.", "Cahill's model gives 0.53 W/(m K) at 300 K for the conductivity that its lattice would have as a glass, which is roughly the least that it could have.", "Slack's formula gives 19 W/(m K) at 300 K, for 2 atoms in the primitive cell and a Grüneisen parameter of 1.44, which is only guessed from Poisson's ratio, 0.24. No scattering of phonons was calculated.", "A scan of these strained cells with the program dftd4 found no sharp step in D4."]}, "run_times": {"this_calculation": ["r²SCAN+D4 relaxation in a fixed cell for the elastic constants, 3 runs (2 atoms, 1,024 k-points): from 6 s (1 step) to 65 s (3 steps) on 4 vCPUs (Intel Xeon), summing to 2.2 min.", "dftd4, D4 dispersion coefficients under strain (2 atoms): 1 s on 4 vCPUs (AMD EPYC).", "Together these used 9.0 vCPU-minutes."]}}